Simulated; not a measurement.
{"formula": "YAl3", "space_group": "P6_3/mmc", "property": "relaxed structure and ground state", "method": {"name": "PBE0", "program": "dft", "in_general": "The crystal is relaxed with density functional theory in a plane-wave PAW code, using PBE0, a hybrid functional with a quarter of exact exchange, with spin. DFT starts from a learned potential's guess (PET-MAD or PET-OMat) where that lies near the starting structure, and from the starting structure too where the guess goes far. A few collinear magnetic orders are tried wherever a moment survives, and the relaxation keeps the starting symmetry unless such an order lowers it. All this is at 0 K, for perfectly ordered crystals, without zero-point energy, spin–orbit coupling, a Hubbard U or long-range dispersion forces. Here r²SCAN relaxes each crystal first and searches its magnetic orders. PBE0 then relaxes it again on a coarser k-mesh, and its energy is corrected to the usual mesh by the change that r²SCAN shows between the two. In HSE06, where we tested it, that leaves an error of about 2 meV per atom in an insulator, and up to 20 in a metal. Where both functionals give a crystal no moments and a gap of over 0.15 eV, and r²SCAN shows that the coarser mesh displaces its structure, that is corrected in the same way."}, "notes": ["PBE0 began from r²SCAN's result, and ran on a coarser k-mesh. Its energy is corrected to the usual mesh by the change that r²SCAN shows between the two, which in a metal leaves it uncertain by 5 to 20 meV per atom."], "structure": {"cell": {"a": 6.257, "c": 4.625}, "sites": [["Y", "2c", "1/3", "2/3", 0.25], ["Al", "6h", 0.855, 0.71, 0.25]], "relaxed_in": "PBE0", "starting_structure": "a calculated one from the Materials Project", "before_relaxation": {"space_group": "P6_3/mmc", "cell": {"a": 6.266, "c": 4.595}, "sites": [["Y", "2c", "1/3", "2/3", 0.25], ["Al", "6h", 0.8548, 0.7096, 0.25]]}}, "values": {"volume_Å3_per_atom": 19.6, "density_g_per_cm3": 3.6, "formation_energy_eV_per_atom": -0.503, "band_gap_eV": 0.0, "magnetic_order": "none"}, "notes_on_the_results": {"notes": ["Relaxed YAl₃: space group P6_3/mmc, 8 atoms in the primitive cell, 19.60 Å³ per atom, 3.60 g/cm³", "Neighbours: Y has 12 Al (6 at 3.08 and 6 at 3.14 Å) [anticuboctahedron]. Al has 6 Al (2 at 2.72 and 4 at 2.80 Å) and 4 Y (2 at 3.08 and 2 at 3.14 Å).", "Formation energy: −0.503 eV per atom, from hcp Y (space group P6_3/mmc, ferromagnetic in the lowest state that our search found in PBE0, unlike the real metal) and fcc Al (space group Fm-3m).", "Magnetism: no moments.", "r²SCAN had relaxed the crystal to 19.63 Å³ per atom.", "Band gap (PBE0): none, so it is a metal."]}, "run_times": {"this_calculation": ["r²SCAN single point, 6 runs (8 atoms): from 3 s (96 k-points) to 5 s (704 k-points) on 4 vCPUs, summing to 26 s.", "r²SCAN relaxation, 2 runs (8 atoms): 7 s (288 k-points, 4 steps) and 8 s (704 k-points, 5 steps) on 4 vCPUs.", "PBE0 relaxation (8 atoms, 96 k-points, 4 steps): 74 s on 16 vCPUs (Intel Xeon).", "Together these used 22 vCPU-minutes."]}}